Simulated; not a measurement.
{"formula": "Li5VCl8", "space_group": "Cmmm", "property": "electric field gradients and quadrupole couplings", "method": {"name": "r²SCAN+U (U = 1 eV on V)", "program": "dft", "known_error": "In our tests on 74 crystals, none a known magnet or with a U, 83 quadrupole couplings lay typically 10% from the measured ones, but small ones can be far off, and in four salts with nearly degenerate d orbitals Fe's Mössbauer splittings were mostly 1.6 to 3 times too large."}, "notes": ["The gradients are for atoms at rest. Vzz is the tensor's principal value of largest size. A coupling is the size of eQVzz/h, for the isotope's tabulated quadrupole moment Q (Stone, IAEA, INDC(NDS)-0833, 2021). A site's number counts its element's sites in the structure's order.", "The gradients are those of the magnetic state, whose order, uneven filling of the orbitals or slight distortion can give a site a gradient or an asymmetry that the structure's symmetry forbids. Where it makes a site's atoms differ, the largest is given. An NQR line leaves out the hyperfine field of that order, which would split it.", "The remaining notes are on the crystal's structure and ground state.", "In our tests on five chlorides and bromides, the gap in r²SCAN with a U was up to 1.5 eV too narrow.", "r²SCAN+U can choose the wrong magnetic order, or give one to a crystal that really has none."], "caution": "The crystal's structure or ground state is in some doubt; see the notes after the results.", "values": {"sites": {"Li1": {"Vzz_1e21_V_per_m2": -0.053, "asymmetry": 0.36, "isotope": "7Li", "quadrupole_coupling_size_MHz": 0.051, "highest_NQR_line_MHz": 0.026}, "Li2": {"Vzz_1e21_V_per_m2": 0.026, "asymmetry": 0.3, "isotope": "7Li", "quadrupole_coupling_size_MHz": 0.025, "highest_NQR_line_MHz": 0.013}, "V": {"Vzz_1e21_V_per_m2": -9.14, "asymmetry": 0.0, "isotope": "51V", "quadrupole_coupling_size_MHz": 11.5, "highest_NQR_line_MHz": 2.46}, "Cl1": {"Vzz_1e21_V_per_m2": -2.4, "asymmetry": 0.25, "Vzz_axis": "along b (towards a neighbouring Li)", "isotope": "35Cl", "quadrupole_coupling_size_MHz": 4.73, "highest_NQR_line_MHz": 2.39}, "Cl2": {"Vzz_1e21_V_per_m2": 5.49, "asymmetry": 0.07, "Vzz_axis": "along b (towards a neighbouring V)", "isotope": "35Cl", "quadrupole_coupling_size_MHz": 10.8, "highest_NQR_line_MHz": 5.43}, "Cl3": {"Vzz_1e21_V_per_m2": 7.34, "asymmetry": 0.13, "Vzz_axis": "towards a neighbouring V", "isotope": "35Cl", "quadrupole_coupling_size_MHz": 14.5, "highest_NQR_line_MHz": 7.26}}}, "structure": {"cell": {"a": 7.199, "b": 10.332, "c": 7.21}, "sites": [["Li", "2a", 0, 0, 0], ["Li", "8m", 0.25, 0.25, 0.2363], ["V", "2d", 0, 0, 0.5], ["Cl", "4i", 0, 0.2438, 0], ["Cl", "4j", 0, 0.2357, 0.5], ["Cl", "8o", 0.2335, 0, 0.2668]], "relaxed_in": "r²SCAN+U (U = 1 eV on V)", "starting_structure": "a calculated one, made by putting other elements into a structure from the Materials Project or the Crystallography Open Database and relaxing it with the learned potential PET-OMat"}, "ground_state": {"method": "r²SCAN+U", "program": "dft", "energy_above_hull_meV_per_atom": 0, "magnetic_order": "antiferromagnetic", "kind_of_order_is_decided_in_this_method": false}, "notes_on_the_results": {"notes": ["By Löwdin's projections, Cl1's p orbital along the axis of Vzz holds 1.94 electrons, and the two across it 1.92 each on average; Cl2's p orbital along the axis of Vzz holds 1.79 electrons, and the two across it 1.92 each on average; Cl3's p orbital along the axis of Vzz holds 1.76 electrons, and the two across it 1.91 each on average. These counts move charge from anions to cations, so they compare only between sites with like neighbours, and to about 0.03 electron. In our tests an imbalance of under 0.2 electron followed the gradient poorly.", "The remaining notes are on the crystal's structure and ground state.", "The magnetic order is undecided, since the lowest states are too close to rank with confidence.", "The gap depends on the order: in r²SCAN+U and on the same k-points, another state, with a net moment of 2.0 μB per formula unit, has a gap that is 0.14 eV narrower.", "The electrons with a U may settle in several states, and this is the lowest that a search found in this cell."]}, "run_times": {"this_property": ["r²SCAN+U single point with electric field gradients (28 atoms, 72 k-points, spin-polarised): 26 s on 16 vCPUs (Intel Xeon).", "r²SCAN+U single point (28 atoms, 72 k-points, spin-polarised): 36 s on 16 vCPUs (Intel Xeon).", "Together these used 17 vCPU-minutes."]}}